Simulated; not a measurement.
{"formula": "La7Pt2Ge2", "space_group": "Imm2", "property": "orbital make-up of the electronic states", "method": {"name": "r²SCAN, with Löwdin's projections of the states", "program": "our DFT code", "known_error": "In our tests on 61 crystals, our DFT code and VASP agreed within 0.05 eV on a centre and 1 point on a share nine times in ten, but another choice of orbitals often changes a share by 10 to 60% of itself, and typically moves a centre by 0.1 eV, or by 0.3 for an early metal's d and 0.7 for a metal's p."}, "notes": ["Our DFT code projects the states on free atoms' orbitals, made orthogonal by Löwdin's method, and our own script averages over energy, so counts and shares are approximate.", "A shell's centre is the mean energy of the middle 80% of its filled states, over all its element's atoms, and its marks are the means around their 10% and 90% points. Its count includes its share of the bonds, so a formally empty shell has one too.", "Energies are from the Fermi level, and states are counted down to −12 eV, or −17 for La 5d, Ge 4s and Ge 4p. A shell may have gaps between its marks, so its centre is a mean and needn't be a level. Weight in a distant band can pull a mark far out, and the centre too.", "Densities of states are of both spins, and are converged to about 5%, except beside narrow peaks and in dips. Those at the Fermi level are averaged over about 0.1 eV, so beside a steep edge they take in its tail.", "The rest of the states lies in shells that aren't named, such as most elements' outer s, or in no orbital, as between the atoms. Most metals' empty p shells aren't projected on, so their neighbours' counts and shares take in part of that weight.", "The d shell of La is wide enough to take in part of the neighbours' states, so its weight in the filled states and at the Fermi level can be too high.", "The f shell of La is empty in the free atom, so its count is mixed in from other states, and its weight in the filled states and at the Fermi level depends much on the projection.", "These states are calculated without spin–orbit coupling, which would split Pt 5d.", "The remaining notes are on the crystal's structure and ground state.", "r²SCAN can give a metal moments that are too large, or that the real one lacks, and can choose the wrong order."], "structure": {"cell": {"a": 4.406, "b": 14.789, "c": 10.03}, "sites": [["La", "2a", 0, 0, 0], ["La", "4d", 0, 0.1132, 0.4054], ["La", "4d", 0, 0.3193, 0.6327], ["La", "4d", 0, 0.371, 0.2352], ["Pt", "2a", 0, 0, 0.6682], ["Pt", "2b", 0, 0.5, 0.7393], ["Ge", "4d", 0, 0.2293, 0.9282]], "relaxed_in": "r²SCAN", "starting_structure": "a calculated one from the Alexandria database"}, "values": {"filled_shells": {"La 5d": {"electrons_per_atom": 2.1, "centre_eV": -1.77, "lower_mark_eV": -4.7, "upper_mark_eV": -0.2}, "La 4f": {"electrons_per_atom": 0.2, "centre_eV": -1.62, "lower_mark_eV": -3.8, "upper_mark_eV": -0.2}, "Pt 5d": {"electrons_per_atom": 8.9, "centre_eV": -3.57, "lower_mark_eV": -3.9, "upper_mark_eV": -3.1}, "Ge 4s": {"electrons_per_atom": 1.4, "centre_eV": -7.89, "lower_mark_eV": -8.1, "upper_mark_eV": -7.3}, "Ge 4p": {"electrons_per_atom": 3.0, "centre_eV": -1.71, "lower_mark_eV": -2.6, "upper_mark_eV": -0.8}}, "states_at_the_fermi_level_per_eV_per_atom": 0.8, "mean_states_per_eV_per_atom_in_ranges_from_the_fermi_level": {"−1.5 to 0 eV": 0.72, "−0.3 to 0 eV": 0.89, "0 to 0.3 eV": 0.92, "0 to 1.5 eV": 1.21}, "shares_at_the_fermi_level_percent": {"La 5d": 72, "La 4f": 7, "Ge 4p": 4, "Pt 5d": 3, "the rest": 13}, "states_at_the_fermi_level_per_eV_per_atom_of_its_element": {"La 5d": 0.91, "La 4f": 0.085, "Pt 5d": 0.15, "Ge 4s": 0.013, "Ge 4p": 0.19}}, "ground_state": {"method": "r²SCAN", "program": "our DFT code", "energy_above_hull_meV_per_atom": 72, "magnetic_order": "ferromagnetic"}, "notes_on_the_results": {"notes": ["Within 1.5 eV of the Fermi level the density of states, per eV and atom and averaged over about 0.1 eV, is highest (1.69) at the upper end of that range. Within 1.5 eV of the Fermi level it is lowest (0.44) at −1.05 eV."]}, "run_times": {"this_property": ["Our DFT code, r²SCAN single point with density of states (11 atoms, 9×9×9 k-mesh, 16×16×16 k-mesh for the density of states, spin-polarised): 12 min on 16 vCPUs (AMD EPYC)."]}}